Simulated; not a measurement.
{"formula": "Hf2WNi", "space_group": "P4/mmm", "property": "Bader charges", "method": {"name": "r²SCAN, with Bader's analysis of the density", "program": "our DFT code", "known_error": "In our tests on over 100 crystals, our DFT code's and VASP's mean charges of an element differed by 0.01 e in the median, and by about 0.3 e at most, in perchlorates, where our DFT code's match a calculation with all the electrons."}, "notes": ["A Bader charge is not an oxidation state: in a salt it's usually smaller, and in an alloy it also counts how the atoms share the space.", "Our own script averages the atoms' charges, and gives any maximum of the density on a bond between two like atoms of a non-metal or metalloid to those atoms.", "Electrons between the atoms, as in an electride, count as an atom's unless the density has a maximum there.", "The values leave out spin–orbit coupling."], "values": {"mean_charges_e": {"Hf": 1.27, "W": -1.31, "Ni": -1.23}, "mean_basin_volumes_Å3": {"Hf": 14.2, "W": 22.1, "Ni": 17.9}}, "structure": {"cell": {"a": 3.267, "c": 6.421}, "sites": [["Hf", "2g", 0, 0, 0.2545], ["W", "1c", 0.5, 0.5, 0], ["Ni", "1d", 0.5, 0.5, 0.5]], "relaxed_in": "r²SCAN", "starting_structure": "a calculated one from the Alexandria database"}, "ground_state": {"method": "r²SCAN", "program": "our DFT code", "energy_above_hull_meV_per_atom": 170, "magnetic_order": "none"}, "run_times": {"this_property": ["Our DFT code, r²SCAN single point with Bader charges (4 atoms, 3,072 k-points): 44 s on 4 vCPUs (Intel Xeon)."]}}